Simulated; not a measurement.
{"formula": "AgGa(SeO4)2", "space_group": "C2/m", "property": "elastic stiffness", "method": {"name": "r²SCAN, from the stresses under strains of about 1% with the atoms relaxed, at 0 K", "program": "dft", "known_error": "In our tests of r²SCAN on semiconductors and insulators without moments, the bulk modulus was typically 6% from the measured one (167 crystals), and the shear modulus 4%, mostly too high (57)."}, "notes": ["The constants are the independent ones, in Voigt's notation, with x along a and y in the plane of a and b.", "The first three moduli are a polycrystal's, as Hill's means of Reuss's and Voigt's bounds, and they give the sound speeds and the Debye temperature. The hydrostatic bulk modulus is a single crystal's, in the limit of zero pressure. The minimum conductivity is Cahill's estimate of what vibrations alone would carry in the same solid fully disordered, at high temperature, and isn't the crystal's.", "An elastically stable crystal can still have unstable vibrations.", "The remaining notes are on the crystal's structure and ground state.", "r²SCAN puts Cu's and Ag's filled d levels too high, so such a compound's gap is typically 0.8 to 1.5 eV too narrow, and can close."], "caution": "Some of these results are doubtful; see the notes after them.", "values": {"bulk_modulus_GPa": 50.3, "shear_modulus_GPa": 27.4, "young_modulus_GPa": 69.6, "poisson_ratio": 0.27, "elastically_stable": true, "elastic_constants_GPa": {"C11": 89.9, "C12": 49.9, "C13": 27.8, "C22": 185, "C23": 41.7, "C33": 66.7, "C44": 27.6, "C55": 18.3, "C66": 37.4, "C15": 17.0, "C25": 13.7, "C35": 16.8, "C46": 7.9}, "density_g_per_cm3": 4.82, "hydrostatic_bulk_modulus_GPa": 36.1, "bulk_modulus_bounds_GPa": [36.1, 64.5], "shear_modulus_bounds_GPa": [23.3, 31.5], "universal_anisotropy_index": 2.5, "bulk_over_shear_modulus": 1.84, "young_moduli_along_x_y_z_GPa": [65.4, 145, 45.9], "linear_compressibilities_along_x_y_z_per_TPa": [10.4, 0.74, 16.6], "longitudinal_sound_speed_km_per_s": 4.24, "transverse_sound_speed_km_per_s": 2.38, "mean_sound_speed_km_per_s": 2.65, "debye_temperature_K": 333, "minimum_lattice_thermal_conductivity_W_per_m_K": 0.89}, "structure": {"cell": {"a": 8.141, "b": 5.401, "c": 7.264, "beta": 87.43}, "sites": [["Ag", "2a", 0, 0, 0], ["Ga", "2c", 0, 0, 0.5], ["Se", "4i", 0.365, 0, 0.2829], ["O", "4i", 0.2361, 0, 0.4649], ["O", "4i", 0.2873, 0, 0.083], ["O", "8j", 0.0144, 0.2518, 0.699]], "relaxed_in": "r²SCAN", "starting_structure": "a calculated one, made by putting other elements into a structure from the Materials Project or the Crystallography Open Database and relaxing it with the learned potential PET-OMat"}, "ground_state": {"method": "r²SCAN", "program": "dft", "energy_above_hull_meV_per_atom": 0, "magnetic_order": "none"}, "notes_on_the_results": {"notes": ["The crystal is so anisotropic that its polycrystal's moduli are only a rough guide."]}, "run_times": {"this_property": ["r²SCAN relaxation in a fixed cell for the elastic constants, 9 runs (12 atoms, 128 k-points): from 12 s (4 steps) to 22 s (7 steps) on 16 vCPUs (AMD EPYC), summing to 2.5 min."]}}